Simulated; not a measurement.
{"formula": "Ag3ZnF7", "space_group": "Cm", "property": "a calculation that gave no result", "of": {"calculation": "magnetocrystalline anisotropy", "settings": {"functional": "r2SCAN", "self-consistent": false}}, "method": {"name": "magnetocrystalline anisotropy, for the crystal as relaxed in r²SCAN", "program": "dft"}, "notes": ["The remaining notes are on the crystal's structure and ground state.", "r²SCAN can choose the wrong magnetic order, or give one to a crystal that really has none."], "caution": "The crystal's structure or ground state is in some doubt; see the notes after the results.", "structure": {"cell": {"a": 7.563, "b": 7.767, "c": 5.572, "beta": 114.2}, "sites": [["Ag", "2a", 0, 0, 0], ["Ag", "4b", 0.0077, 0.2745, 0.5018], ["Zn", "2a", 0.5036, 0, 0.9999], ["F", "2a", 0.3341, 0, 0.1947], ["F", "2a", 0.6621, 0, 0.778], ["F", "2a", 0.9959, 0, 0.4585], ["F", "4b", 0.1429, 0.3019, 0.2446], ["F", "4b", 0.3713, 0.2045, 0.7591]], "relaxed_in": "r²SCAN", "starting_structure": "a calculated one from the Alexandria database"}, "ground_state": {"method": "r²SCAN", "program": "dft", "energy_above_hull_meV_per_atom": 63, "magnetic_order": "antiferromagnetic"}, "notes_on_the_results": {"notes": ["The anisotropy is not settled, since second variation couldn't be solved, and self-consistent runs alone aren't made for an order of so low a symmetry. The finest k-mesh has 100 points, with a smearing of 0.05 eV.", "The remaining notes are on the crystal's structure and ground state.", "Started from a learned potential's guess instead, DFT relaxes the crystal into another form, with space group P-1 and 13.65 Å³ per atom, which is 5 meV per atom lower.", "Without a U, the gap in r²SCAN of a compound with moments on an open d shell can be several times too narrow."]}, "run_times": {"this_calculation": ["r²SCAN single point with force-theorem magnetic anisotropy, stopped by an error (11 atoms, 100 k-points, spin-polarised): 45 s on 16 vCPUs (AMD EPYC).", "r²SCAN single point (11 atoms, 100 k-points, spin-polarised): 30 s on 16 vCPUs (AMD EPYC).", "pymatgen, Ewald sums of magnetic dipoles: 1 s on 4 vCPUs (AMD EPYC).", "Together these used 20 vCPU-minutes."]}}